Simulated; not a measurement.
{"formula": "Pt2AlSi", "space_group": "P2_1/m", "property": "orbital make-up of the electronic states", "method": {"name": "r²SCAN, with Löwdin's projections of the states", "program": "our DFT code", "known_error": "In our tests on 61 crystals, our DFT code and VASP agreed within 0.05 eV on a centre and 1 point on a share nine times in ten, but another choice of orbitals often changes a share by 10 to 60% of itself, and typically moves a centre by 0.1 eV, or by 0.3 for an early metal's d and 0.7 for a metal's p."}, "notes": ["Our DFT code projects the states on free atoms' orbitals, made orthogonal by Löwdin's method, and our own script averages over energy, so counts and shares are approximate.", "A shell's centre is the mean energy of the middle 80% of its filled states, over all its element's atoms, and its marks are the means around their 10% and 90% points. Its count includes its share of the bonds, so a formally empty shell has one too.", "Energies are from the Fermi level, and states are counted down to −12 eV, or −17 for Al 3p and Si 3p. A shell may have gaps between its marks, so its centre is a mean and needn't be a level. Weight in a distant band can pull a mark far out, and the centre too.", "Densities of states are of both spins, and are converged to about 5%, except beside narrow peaks and in dips. Those at the Fermi level are averaged over about 0.1 eV, so beside a steep edge they take in its tail.", "The rest of the states lies in shells that aren't named, such as most elements' outer s, or in no orbital, as between the atoms. Most metals' empty p shells aren't projected on, so their neighbours' counts and shares take in part of that weight.", "These states are calculated without spin–orbit coupling, which would split Pt 5d."], "values": {"filled_shells": {"Pt 5d": {"electrons_per_atom": 9.0, "centre_eV": -4.51, "lower_mark_eV": -6.8, "upper_mark_eV": -2.5}, "Al 3p": {"electrons_per_atom": 2.0, "centre_eV": -4.15, "lower_mark_eV": -8.5, "upper_mark_eV": -0.8}, "Si 3p": {"electrons_per_atom": 2.6, "centre_eV": -4.89, "lower_mark_eV": -8.0, "upper_mark_eV": -0.8}}, "states_at_the_fermi_level_per_eV_per_atom": 0.3, "mean_states_per_eV_per_atom_in_ranges_from_the_fermi_level": {"−1.5 to 0 eV": 0.29, "−0.3 to 0 eV": 0.29, "0 to 0.3 eV": 0.3, "0 to 1.5 eV": 0.33}, "shares_at_the_fermi_level_percent": {"Si 3p": 30, "Pt 5d": 30, "Al 3p": 22, "the rest": 18}, "states_at_the_fermi_level_per_eV_per_atom_of_its_element": {"Pt 5d": 0.18, "Al 3p": 0.27, "Si 3p": 0.37}}, "structure": {"cell": {"a": 3.8, "b": 5.366, "c": 6.335, "beta": 92.87}, "sites": [["Pt", "4f", 0.2229, 0.0008, 0.2247], ["Al", "2e", 0.7392, 0.25, 0.4214], ["Si", "2e", 0.2858, 0.25, 0.8964]], "relaxed_in": "r²SCAN", "starting_structure": "a calculated one from the Alexandria database"}, "ground_state": {"method": "r²SCAN", "program": "our DFT code", "energy_above_hull_meV_per_atom": 104, "magnetic_order": "none"}, "notes_on_the_results": {"notes": ["Within 1.5 eV of the Fermi level the density of states, per eV and atom and averaged over about 0.1 eV, is highest (0.44) at +1.15 eV. Within 1.5 eV of the Fermi level it is lowest (0.26) at −0.80 eV."]}, "run_times": {"this_property": ["Our DFT code, r²SCAN single point with density of states (8 atoms, 378 k-points, 2,244-point k-mesh for the density of states): 56 s on 16 vCPUs (Intel Xeon)."]}}